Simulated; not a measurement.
{"formula": "Sr2Rh2CuGe3", "space_group": "Amm2", "property": "orbital make-up of the electronic states", "method": {"name": "r²SCAN, with Löwdin's projections of the states", "program": "our DFT code", "known_error": "In our tests on 61 crystals, our DFT code and VASP agreed within 0.05 eV on a centre and 1 point on a share nine times in ten, but another choice of orbitals often changes a share by 10 to 60% of itself, and typically moves a centre by 0.1 eV, or by 0.3 for an early metal's d and 0.7 for a metal's p."}, "notes": ["Our DFT code projects the states on free atoms' orbitals, made orthogonal by Löwdin's method, and our own script averages over energy, so counts and shares are approximate.", "A shell's centre is the mean energy of the middle 80% of its filled states, over all its element's atoms, and its marks are the means around their 10% and 90% points. Its count includes its share of the bonds, so a formally empty shell has one too.", "Energies are from the Fermi level, and states are counted down to −12 eV, or −17 for Ge 4s and Ge 4p. A shell may have gaps between its marks, so its centre is a mean and needn't be a level. Weight in a distant band can pull a mark far out, and the centre too.", "Densities of states are of both spins, and are converged to about 5%, except beside narrow peaks and in dips. Those at the Fermi level are averaged over about 0.1 eV, so beside a steep edge they take in its tail.", "The rest of the states lies in shells that aren't named, such as most elements' outer s, or in no orbital, as between the atoms. Most metals' empty p shells aren't projected on, so their neighbours' counts and shares take in part of that weight.", "The empty d shell of Sr is projected on for the shares, and not for the counts.", "The d shell of Sr is wide enough to take in part of the neighbours' states, so its weight at the Fermi level can be too high."], "structure": {"cell": {"a": 4.241, "b": 4.322, "c": 17.488}, "sites": [["Sr", "2a", 0, 0, 0], ["Sr", "2b", 0.5, 0, 0.206], ["Rh", "2a", 0, 0, 0.3513], ["Rh", "2b", 0.5, 0, 0.8528], ["Cu", "2a", 0, 0, 0.637], ["Ge", "2a", 0, 0, 0.7794], ["Ge", "2b", 0.5, 0, 0.4236], ["Ge", "2b", 0.5, 0, 0.5731]], "relaxed_in": "r²SCAN", "starting_structure": "a calculated one, made by putting other elements into a structure from the Materials Project or the Crystallography Open Database and relaxing it with the learned potential PET-OMat"}, "values": {"filled_shells": {"Rh 4d": {"electrons_per_atom": 8.4, "centre_eV": -2.89, "lower_mark_eV": -4.7, "upper_mark_eV": -1.5}, "Cu 3d": {"electrons_per_atom": 9.8, "centre_eV": -3.19, "lower_mark_eV": -3.8, "upper_mark_eV": -2.5}, "Ge 4s": {"electrons_per_atom": 1.5, "centre_eV": -8.91, "lower_mark_eV": -10.2, "upper_mark_eV": -4.3}, "Ge 4p": {"electrons_per_atom": 3.2, "centre_eV": -2.9, "lower_mark_eV": -5.2, "upper_mark_eV": -0.5}}, "states_at_the_fermi_level_per_eV_per_atom": 0.5, "mean_states_per_eV_per_atom_in_ranges_from_the_fermi_level": {"−1.5 to 0 eV": 0.44, "−0.3 to 0 eV": 0.47, "0 to 0.3 eV": 0.43, "0 to 1.5 eV": 0.49}, "shares_at_the_fermi_level_percent": {"Ge 4p": 38, "Sr 4d": 24, "Rh 4d": 23, "Ge 4s": 4, "Cu 3d": 3, "the rest": 8}, "states_at_the_fermi_level_per_eV_per_atom_of_its_element": {"Sr 4d": 0.49, "Rh 4d": 0.45, "Cu 3d": 0.13, "Ge 4s": 0.054, "Ge 4p": 0.5}}, "ground_state": {"method": "r²SCAN", "program": "our DFT code", "energy_above_hull_meV_per_atom": 27, "magnetic_order": "none"}, "notes_on_the_results": {"notes": ["Within 1.5 eV of the Fermi level the density of states, per eV and atom and averaged over about 0.1 eV, is highest (0.69) at the lower end of that range. Within 1.5 eV of the Fermi level it is lowest (0.36) at −0.80 eV."]}, "run_times": {"this_property": ["Our DFT code, r²SCAN single point with density of states, 2 runs (8 atoms, 9×9×9 k-mesh, 16×16×16 k-mesh for the density of states): 69 to 76 s each on 16 vCPUs (AMD EPYC).", "Of these, the runs added for the analysis of the shells (methods run: r²SCAN) used 18 vCPU-minutes.", "Of these, the runs added for the analysis of the Fermi level (methods run: r²SCAN) used 20 vCPU-minutes.", "A calculation may also rest on runs that weren't added for it."]}}